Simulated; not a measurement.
{"kind": "a ferroelectric domain wall's energy and its barrier to moving", "material": "HfO₂", "phase": "the polar orthorhombic phase (Pca2₁), with its long axis a, its polar and spacer layers of oxygen stacked along b, and its polar axis c. Its non-polar parent is taken as the cubic fluorite", "condition": "a bulk crystal strained across its polar axis, by −1% in both directions, with c relaxed, as in a film", "wall": "180° wall on (100), with the tetragonal pattern kept and the polar layers in register", "domains": "B is A under the operation (−a,b,−c) about a cation's site of the cubic fluorite. The tetragonal pattern is the oxygen columns' alternating shift along a.", "route": "As the wall moves, each oxygen stays within its own tetrahedron of cations.", "method": "Plane-wave PAW DFT at 0 K, with no applied field and no zero-point energy, in our DFT code, whose builds are named with the runs below. The main method is r²SCAN+rVV10, on whose forces the structures were relaxed. The periodic cell has 120 sites and two walls, and is 52 Å long. Its first two vectors are the single domain's, and its third was free, under that domain's own stress, so that the energies are enthalpies. The two domains were joined at a plane and relaxed, from 1 start. The learned potential PET-MAD then relaxed 15 shaken or shifted copies of one wall, and found no other low form that passed our tests. The step is a climbing elastic band of 7 images, on which one wall moves by 2.59 Å to its next like place, everywhere at once. PET-MAD relaxed 6 starting paths, and DFT 2 of them, with steps that the potential proposed. For those starts and steps, a rough term for long-range electric fields was added to the potential. All that was done again in r²SCAN and PBEsol, each from its own relaxed crystal. The values in LDA and HSE06 are single points on the main method's structures, stretched to each one's own lattice, which tend to agree better than separate relaxations would. Our DFT code's energies are on a 4×4×1 k-mesh through Γ, where the relaxations had it shifted, at a cutoff of 540 eV (510 in HSE06). Its search for lower electronic states was on for each of those points, which were closed shells, without spin. A real wall moves far more easily, by small nuclei and with the help of heat.", "numerical_checks": "In a few early wurtzites and PbTiO₃, VASP's wall energies and barriers on the same structures lay within 3% of these. In 19 walls a search three times as wide changed no energy by over 0.1%, and lowered no barrier by over 3.4 mJ/m² (7%). In short cells of 17 wurtzites and PbTiO₃ the RPA's wall energies lay 3 to 14% over r²SCAN's, and its barriers within 9%. In AgI, CuI and CuBr its energies were 25 to 290% higher, and its barriers up to 41%. In nine fluorites its energies lay within 3%, but for the Pbca wall's, which were about 10 mJ/m² (35 to 71%) lower, and its barriers were up to 54% higher. In longer cells GaN's values moved by under 1%, and the energy and barrier of PbTiO₃'s 90° wall by 1.5 and 11%.", "series": ["The 180° wall on (100), with the tetragonal pattern kept and the polar layers in register, moving so that each oxygen stays within its own tetrahedron of cations, in bulk HfO₂ that is strained across its polar axis, changing the biaxial strain"], "lab_check": "No measured wall energy, barrier or binding energy was found for HfO₂ or ZrO₂, so these values are unchecked. Of the first twelve 180° walls calculated in Hf₀.₅Zr₀.₅O₂, the main method's lowest is the one that is locally Pbca, which is the one that has been imaged (PMC8814215). That is a weak test, since earlier calculations agree. A preprint's line scans find more La at two of HfO₂'s walls than in the domains (arXiv:2603.15041), and our mark, set beforehand, was that La paired with a vacancy binds by over 0.05 eV at more than half of the walls. It does so at four of the six that were calculated, one of them by only 0.07 eV, and the other two give no binding, since the vacancy hops. That too is weak, as it tests only a sign, and our rule for telling a hop was settled after those runs.", "wall_energy_mJ_per_m2": {"r²SCAN+rVV10": 300.6, "r²SCAN": 274.0, "PBEsol": 260.3, "LDA": 282.8, "HSE06": 244.1}, "barrier_to_one_step_mJ_per_m2": {"r²SCAN+rVV10": 99.7, "r²SCAN": 102.8, "PBEsol": 105.0, "LDA": 104.4, "HSE06": 105.3}, "agreement": "The methods agree on the sign of the wall's energy, and span 19% of the largest value. The methods agree on the sign of the barrier, and span 5% of the largest value.", "frame": "The wall lies in the xy plane, with the domain A above it and B below, and a step moves it upwards, so that B grows. From the non-polar parent, A's cations are shifted against its anions towards +x, and B's towards −x, and at a 90° wall both towards +z as well. A row is a line of atoms along x.", "in_r²SCAN+rVV10": {"single_domain": {"lattice_Å": {"a": 5.179, "b": 4.967, "c": 5.076}, "tensile_stress_GPa": {"a": -5.3, "b": -5.1, "c": 0.0}, "change_of_polarisation_as_the_wall_passes_by_Berry_phases_µC_per_cm2": 114.3}, "expansion_across_the_wall_pm": 1, "offset_of_A's_cation_lattice_from_B's_along_x_and_y_pm": [34, 32], "rows_across_the_wall": {"columns": "element, height above the wall (Å), shift along x (Å) from the middle of its four cations in the cubic parent", "rows": ["O -7.8 0.578", "O -7.8 0.004", "O -5.2 0.563", "O -5.2 0.005", "O -2.6 0.478", "O -2.6 0.004", "O 0.0 0.000", "O 0.0 0.000", "O 2.6 -0.478", "O 2.6 -0.004", "O 5.2 -0.563", "O 5.2 -0.005", "O 7.8 -0.578", "O 7.8 -0.004"]}, "bonds_and_charges": {"about": "An ion's neighbours are the counter-ions within 1.27 times the mean of its three shortest bonds.", "in_a_domain": {"O": {"least_and_most_Bader_charge": [-1.37, -1.36]}, "Hf": {"ions_by_number_of_neighbours": {"7": 4}, "shortest_mean_longest_bond_Å": [2.019, 2.134, 2.212], "least_and_most_Bader_charge": [2.73, 2.73]}}, "within_2.9_Å_of_the_wall": {"O": {"least_and_most_Bader_charge": [-1.38, -1.35]}, "Hf": {"ions_by_number_of_neighbours": {"7": 4}, "shortest_mean_longest_bond_Å": [2.016, 2.128, 2.255], "least_and_most_Bader_charge": [2.73, 2.73]}}, "the_same_at_the_top_of_the_step": {"Hf": {"ions_by_number_of_neighbours": {"6": 1, "7": 4, "8": 1}, "shortest_mean_longest_bond_Å": [2.005, 2.137, 2.296], "least_and_most_Bader_charge": [2.71, 2.75]}, "O": {"least_and_most_Bader_charge": [-1.37, -1.35]}}}, "step": {"wall's_area_in_the_cell_Å2": 25.2, "images'_energies_meV": [0, 13, 52, 127, 157, 127, 49, 13, 0], "share_of_the_step's_dipole_by_formal_charges": [0.0, 0.01, 0.08, 0.26, 0.5, 0.73, 0.92, 0.98, 1.0], "furthest_move": "O, by 0.76 Å", "order": "The cell's 2 moving rows go one after another."}}, "in_r²SCAN": {"lattice_Å": {"a": 5.194, "b": 4.98, "c": 5.09}, "tensile_stress_GPa": {"a": -5.0, "b": -5.0, "c": 0.0}, "change_of_polarisation_as_the_wall_passes_by_Berry_phases_µC_per_cm2": 110.9}, "in_PBEsol": {"lattice_Å": {"a": 5.176, "b": 4.967, "c": 5.075}, "tensile_stress_GPa": {"a": -5.0, "b": -4.8, "c": 0.0}, "change_of_polarisation_as_the_wall_passes_by_Berry_phases_µC_per_cm2": 114.8}, "band_edges": {"about": "On the k-mesh, with the potentials lined up in the middles of the domains.", "r²SCAN+rVV10": {"gap_of_a_single_domain_eV": 4.989, "gap_of_the_cell_with_walls_eV": 4.8, "shifts_of_its_valence_and_conduction_edges_eV": [0.08, -0.11]}, "HSE06": {"gap_of_a_single_domain_eV": 6.121, "gap_of_the_cell_with_walls_eV": 5.963, "shifts_of_its_valence_and_conduction_edges_eV": [0.08, -0.08]}}, "structure_in_r²SCAN+rVV10": {"about": "The atoms within 5.5 Å of the plane where the domains were joined, in Å.", "cell": [[5.076, 0.0, 0.0], [0.0, 4.967, 0.0], [0.0, 0.0, 51.817]], "atoms": ["O 1.094 3.774 -5.259", "O 3.635 3.768 -5.094", "O 1.647 1.433 -4.597", "Hf -0.177 2.399 -4.052", "Hf 2.351 -0.241 -3.717", "O 1.092 3.368 -2.681", "O 3.636 3.352 -2.483", "O 1.532 0.799 -2.068", "O 4.145 0.745 -3.167", "Hf -0.152 -0.263 -1.456", "Hf 2.342 2.409 -1.128", "O 1.258 3.858 -0.100", "O 3.817 3.593 0.100", "O 1.313 1.414 0.485", "O 3.763 1.069 -0.485", "Hf 0.151 2.746 1.456", "Hf 2.733 0.074 1.128", "O 1.438 4.099 2.483", "O 3.983 4.082 2.682", "O 0.930 1.738 3.167", "O 3.543 1.684 2.068", "Hf 0.175 0.084 4.053", "Hf 2.723 2.724 3.717", "O 1.440 3.683 5.094", "O 3.980 3.677 5.259", "O 3.428 1.050 4.597"]}, "run_times": ["r²SCAN+rVV10 relaxation of the unit cell in our DFT code, with starts or steps proposed by the learned potential PET-MAD, and its Berry phases, 2 runs (12 atoms): 73 to 95 s each on 8 vCPUs (AMD EPYC).", "r²SCAN+rVV10 relaxations and elastic bands of a clean wall in our DFT code, with starts or steps proposed by the learned potential PET-MAD and a rough term for long-range fields (120 atoms): 5,448 s on 16 vCPUs (AMD EPYC).", "r²SCAN+rVV10 single points in our DFT code, with a search for lower electronic states (120 atoms): 1,340 s on 16 vCPUs (AMD EPYC).", "LDA relaxation of the unit cell in our DFT code, with starts or steps proposed by the learned potential PET-MAD, and its Berry phases, 2 runs (12 atoms): 55 to 97 s each on 8 vCPUs (AMD EPYC).", "LDA single points in our DFT code, with a search for lower electronic states (120 atoms): 351 s on 16 vCPUs (AMD EPYC).", "HSE06 relaxation of the unit cell in our DFT code, with starts or steps proposed by the learned potential PET-MAD, 2 runs (12 atoms): 63 to 91 s each on 8 vCPUs (AMD EPYC).", "HSE06 single points in our DFT code, with a search for lower electronic states (120 atoms): 128 s on one H200.", "r²SCAN relaxation of the unit cell in our DFT code, with starts or steps proposed by the learned potential PET-MAD, and its Berry phases, 2 runs (12 atoms): 61 to 95 s each on 8 vCPUs (AMD EPYC).", "r²SCAN relaxations and elastic bands of a clean wall in our DFT code, with starts or steps proposed by the learned potential PET-MAD and a rough term for long-range fields (120 atoms): 5,565 s on 16 vCPUs (AMD EPYC).", "r²SCAN elastic band in our DFT code, repeated with more images, with starts or steps proposed by the learned potential PET-MAD (120 atoms): 3,685 s on 16 vCPUs (Intel Xeon).", "r²SCAN single points in our DFT code, with a search for lower electronic states (120 atoms): 786 s on 16 vCPUs (AMD EPYC).", "PBEsol relaxation of the unit cell in our DFT code, with starts or steps proposed by the learned potential PET-MAD, and its Berry phases, 2 runs (12 atoms): 63 to 70 s each on 8 vCPUs (AMD EPYC).", "PBEsol relaxations and elastic bands of a clean wall in our DFT code, with starts or steps proposed by the learned potential PET-MAD and a rough term for long-range fields (120 atoms): 3,313 s on 16 vCPUs (AMD EPYC).", "PBEsol single points in our DFT code, with a search for lower electronic states (120 atoms): 265 s on 16 vCPUs (AMD EPYC)."]}